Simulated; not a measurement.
{"material": "amorphous SiO₂/largely crystalline HfO₂ with an oxide layer of 75% Ag and 25% Be", "family": "dipole layers between amorphous silica and largely crystalline hafnia", "design": {"dopant": "Be", "codopant": "Ag", "share": 75}, "added_cations_1e14_per_cm2": {"Ag": 5.44, "Be": 1.81}, "method": "Learned potentials made this structure. NEP89 quenched the two films, and PET-MAD relaxed them, and then, with every mass set to 25 u, melted the middle of the stack at 5000 K, held it at 3200 K for 4.5 ps, cooled it to 1400 K in 9 ps and then to 100 K, and relaxed it. r²SCAN at 500 eV (PAW, Γ point, dipole correction) then relaxed it for up to 12 steps, towards 0.12 eV/Å. Atoms tagged 0 stayed where the potentials put them, and those tagged 2 moved as one body. The undoped stacks' and crystalline oxides' values were calculated beforehand in the DFT code, with the same PAW files. A threshold shift is the vacuum step of a blank, which is the same stack with a layer of HfO₂, less this stack's.", "check_against_measurements": "This method missed its check: for six elements, differences between mean shifts were 0.32 V off, where 0.25 was allowed and predicting no change gives 0.44. That supports a large change's direction, and not its size. The other quantities are unchecked. No measured shift was compared for Ag. No measured shift was compared for Be.", "limits": "There is no silicon channel, gate metal or fixed charge, and the layer was put at the interface by hand. The potentials have no explicit long-range electrostatics. PET-MAD's energies favour large dipoles more than r²SCAN's do, so it probably exaggerates differences between layers. The slab's free faces can set its gap. The melt's height is fixed by an assumed volume for each oxide, which the added thickness mostly repeats.", "note": "This is one small glass. Its step scatters from glass to glass by 0.6 to 1.2 V, depending on the layer, so only the mean of many is a prediction. A state's shares are as the DFT code divides it among the atoms, and another division would give other shares.", "zero_of_the_shifts": "The blank only adds HfO₂ to HfO₂, which should shift nothing, yet its vacuum step lies 0.26 ± 0.05 V from that of the stack with no layer, for an unknown cause. So the zero of these shifts is unsure by about that much, and those from the blank were mostly more negative than the measured ones.", "threshold_shift_of_all_cells_V": {"mean": -0.872, "standard_error": 0.078, "cells": 122, "mean_from_the_stack_with_no_layer": -0.612}, "r2SCAN": {"vacuum_step_hafnia_less_silica_eV": -0.248, "slab_gap_eV": 1.56, "highest_filled_state_shares": {"O": 0.36, "Si": 0.0, "Hf": 0.03, "Ag": 0.6, "Be": 0.0}, "lowest_empty_state_shares": {"O": 0.39, "Si": 0.04, "Hf": 0.04, "Ag": 0.52, "Be": 0.01}, "threshold_shift_V": -1.18, "largest_force_left_eV_per_angstrom": 0.102, "dopants": {"Ag": {"effective_coordination_number": 2.43, "oxygen_bond_angstrom": 2.218, "share_of_its_oxygens_on_Si": 0.38, "share_of_its_oxygens_on_Hf": 0.69}, "Be": {"effective_coordination_number": 2.95, "oxygen_bond_angstrom": 1.548, "share_of_its_oxygens_on_Si": 0.67, "share_of_its_oxygens_on_Hf": 0.33}}, "Si_O_Si_bridges": 44, "oxygens_on_one_Si": 8, "O_O_bonds": 0}, "structure_from_the_learned_potentials": {"cell_angstrom": [10.5, 10.5, 28.0], "elements": "O Si Si Si O O O Si O O O Si Si O Si O Si Si Si O Si O O Si O O O Si Si O O O O O Si O O Si O O Si O O O O Si O O Si O O O O Si O Si O O O Si Si O O Si O O O O O O O O O O O O O O O Hf O O O Hf O O O Hf O O Hf O Hf O O O O Hf O O O Hf O O Hf O O Hf Hf Hf O O O Hf O Hf O O O O O Hf Hf Hf Hf O O O Hf Hf O O Hf O O O Hf Hf Hf O Hf O O O O Ag Ag Be O O Ag O O Ag Ag Ag Be", "tags": "0011110000011011100100011010011000111010011111001101010011111000110111101221211111121212122121112112222112212112212122121212211112221222112122211111111111111", "positions_angstrom": [[3.377, 3.662, 5.749], [4.443, 4.417, 6.733], [7.208, 6.524, 8.96], [2.752, 0.23, 13.163], [6.228, 8.591, 12.97], [1.67, 6.915, 12.421], [4.053, 10.207, 8.198], [3.452, 9.07, 7.195], [10.32, 10.194, 5.562], [0.429, 7.787, 6.846], [9.6, 4.135, 7.06], [0.416, 7.65, 15.845], [4.811, 0.036, 9.537], [0.727, 4.237, 5.105], [7.285, 4.078, 11.184], [3.762, 1.007, 10.254], [0.764, 8.2, 12.84], [1.226, 7.245, 8.194], [0.24, 4.218, 8.179], [1.56, 3.473, 15.271], [5.361, 7.169, 6.677], [0.87, 9.965, 8.017], [9.397, 2.346, 5.072], [9.717, 7.567, 10.408], [0.945, 1.033, 9.865], [4.699, 8.564, 6.291], [7.337, 2.6, 10.474], [9.644, 3.925, 5.473], [10.428, 0.563, 8.692], [0.041, 8.047, 14.303], [8.944, 0.486, 9.572], [4.219, 6.012, 6.61], [7.773, 5.666, 7.705], [6.551, 6.678, 5.685], [2.288, 1.598, 10.568], [4.773, 3.798, 10.788], [10.214, 3.778, 9.637], [0.819, 9.331, 6.517], [6.357, 4.381, 12.533], [2.749, 7.837, 8.032], [1.814, 3.294, 5.952], [8.259, 7.633, 9.627], [2.165, 1.388, 12.169], [4.351, 10.447, 12.807], [3.596, 5.122, 12.854], [2.288, 5.496, 11.922], [6.019, 4.172, 6.34], [0.948, 5.666, 8.29], [7.49, 1.007, 10.183], [6.271, 0.646, 9.174], [9.992, 1.498, 7.439], [9.874, 6.058, 10.848], [1.41, 1.772, 5.541], [3.581, 4.135, 9.789], [2.364, 9.515, 6.066], [7.235, 5.285, 6.195], [5.095, 9.302, 10.574], [2.367, 3.104, 10.049], [0.475, 7.92, 9.468], [10.158, 4.513, 11.101], [5.62, 9.752, 12.049], [4.112, 3.984, 8.257], [5.928, 7.349, 8.205], [10.37, 1.303, 5.858], [7.029, 5.374, 10.15], [1.02, 4.435, 11.975], [1.483, 3.366, 7.55], [10.0, 8.44, 11.782], [7.001, 0.228, 11.63], [8.808, 4.042, 11.842], [2.876, 5.536, 10.372], [8.346, 4.826, 5.079], [8.943, 0.544, 15.384], [3.44, 5.326, 21.111], [10.439, 0.074, 21.108], [8.655, 1.459, 19.228], [6.939, 7.853, 20.921], [8.65, 3.993, 19.147], [1.569, 6.532, 15.762], [3.475, 7.996, 18.713], [5.156, 6.66, 19.311], [1.757, 1.449, 19.288], [3.261, 1.544, 17.175], [10.44, 3.852, 22.496], [3.447, 9.549, 17.344], [8.688, 2.558, 22.868], [10.481, 1.245, 17.445], [1.689, 1.188, 21.39], [6.945, 1.522, 17.368], [5.189, 7.81, 22.876], [3.44, 3.85, 22.493], [8.773, 6.703, 19.268], [5.191, 1.187, 21.39], [1.691, 6.753, 19.112], [1.649, 3.867, 18.653], [5.26, 9.152, 19.023], [3.438, 2.599, 20.907], [8.58, 0.324, 17.382], [5.115, 1.445, 19.197], [1.693, 4.998, 22.927], [3.439, 0.072, 21.105], [8.689, 6.444, 21.408], [1.689, 2.558, 22.861], [6.945, 6.738, 17.349], [1.663, 4.683, 16.659], [8.69, 10.254, 22.924], [10.44, 5.328, 21.115], [7.014, 8.152, 18.758], [10.438, 9.107, 22.503], [1.739, 0.134, 17.694], [4.021, 6.931, 17.041], [5.19, 2.556, 22.862], [10.432, 2.603, 20.909], [8.582, 5.405, 17.673], [5.19, 4.997, 22.926], [0.058, 7.97, 18.786], [10.43, 7.854, 20.922], [8.687, 7.811, 22.883], [1.613, 9.282, 19.145], [6.938, 2.601, 20.908], [6.886, 9.502, 17.107], [8.689, 1.191, 21.393], [6.926, 2.874, 18.845], [5.192, 6.439, 21.404], [6.941, 3.85, 22.496], [8.862, 9.225, 18.662], [5.071, 0.764, 15.606], [6.938, 4.246, 17.212], [5.189, 0.18, 17.573], [3.44, 9.106, 22.5], [6.942, 5.326, 21.113], [1.691, 10.253, 22.921], [10.388, 2.82, 18.788], [5.188, 10.253, 22.922], [1.687, 7.811, 22.875], [8.691, 4.999, 22.928], [5.252, 5.454, 17.688], [3.435, 2.888, 18.761], [6.94, 9.105, 22.502], [5.188, 3.975, 19.132], [1.69, 6.44, 21.404], [6.94, 0.073, 21.108], [3.437, 7.851, 20.919], [10.153, 4.219, 17.151], [0.663, 8.974, 16.79], [0.058, 2.002, 14.965], [6.91, 1.861, 14.973], [3.625, 1.214, 15.626], [2.561, 0.684, 14.684], [3.662, 4.258, 17.128], [3.766, 6.348, 14.839], [9.807, 6.97, 16.869], [1.818, 9.418, 12.868], [6.361, 6.517, 12.863], [8.346, 0.054, 13.435], [6.396, 9.004, 15.065], [4.816, 4.383, 12.173]]}, "structure_after_r2SCAN": {"cell_angstrom": [10.5, 10.5, 28.0], "elements": "O Si Si Si O O O Si O O O Si Si O Si O Si Si Si O Si O O Si O O O Si Si O O O O O Si O O Si O O Si O O O O Si O O Si O O O O Si O Si O O O Si Si O O Si O O O O O O O O O O O O O O O Hf O O O Hf O O O Hf O O Hf O Hf O O O O Hf O O O Hf O O Hf O O Hf Hf Hf O O O Hf O Hf O O O O O Hf Hf Hf Hf O O O Hf Hf O O Hf O O O Hf Hf Hf O Hf O O O O Ag Ag Be O O Ag O O Ag Ag Ag Be", "tags": "0011110000011011100100011010011000111010011111001101010011111000110111101221211111121212122121112112222112212112212122121212211112221222112122211111111111111", "positions_angstrom": [[3.377, 3.662, 5.749], [4.443, 4.417, 6.733], [7.219, 6.554, 8.944], [2.907, 0.288, 13.09], [6.415, 8.591, 12.727], [1.785, 7.149, 12.056], [4.053, 10.207, 8.198], [3.452, 9.07, 7.195], [10.32, 10.194, 5.562], [0.429, 7.787, 6.846], [9.6, 4.135, 7.06], [1.003, 7.759, 15.439], [4.856, 0.12, 9.478], [0.727, 4.237, 5.105], [7.379, 4.121, 11.165], [3.786, 1.074, 10.185], [0.85, 8.354, 12.605], [1.226, 7.245, 8.194], [0.24, 4.218, 8.179], [2.268, 3.581, 14.77], [5.361, 7.169, 6.677], [0.87, 9.965, 8.017], [9.397, 2.346, 5.072], [9.698, 7.65, 10.361], [0.962, 1.055, 9.86], [4.699, 8.564, 6.291], [7.444, 2.688, 10.392], [9.644, 3.925, 5.473], [10.428, 0.563, 8.692], [0.206, 8.021, 14.051], [8.953, 0.496, 9.532], [4.219, 6.012, 6.61], [7.773, 5.666, 7.705], [6.551, 6.678, 5.685], [2.316, 1.646, 10.543], [4.788, 3.79, 10.779], [10.217, 3.856, 9.658], [0.819, 9.331, 6.517], [6.423, 4.375, 12.504], [2.749, 7.837, 8.032], [1.814, 3.294, 5.952], [8.261, 7.699, 9.547], [2.289, 1.485, 12.158], [4.451, 10.425, 12.664], [3.733, 5.372, 12.683], [2.4, 5.683, 11.782], [6.019, 4.172, 6.34], [0.948, 5.666, 8.29], [7.517, 1.096, 10.101], [6.286, 0.788, 9.086], [9.992, 1.498, 7.439], [9.787, 6.158, 10.882], [1.41, 1.772, 5.541], [3.605, 4.149, 9.778], [2.364, 9.515, 6.066], [7.235, 5.285, 6.195], [5.213, 9.365, 10.448], [2.356, 3.159, 10.039], [0.477, 7.926, 9.438], [10.207, 4.634, 11.106], [5.741, 9.786, 11.926], [4.112, 3.984, 8.257], [5.928, 7.349, 8.205], [10.37, 1.303, 5.858], [7.072, 5.43, 10.161], [1.107, 4.644, 11.919], [1.483, 3.366, 7.55], [10.032, 8.62, 11.638], [7.023, 0.36, 11.543], [8.883, 4.096, 11.87], [2.955, 5.598, 10.229], [8.346, 4.826, 5.079], [9.561, 0.744, 14.892], [4.14, 5.508, 20.599], [11.139, 0.257, 20.596], [9.336, 1.632, 18.7], [7.639, 8.036, 20.408], [9.325, 4.155, 18.655], [2.164, 6.676, 15.179], [4.168, 8.23, 18.23], [5.871, 6.853, 18.794], [2.435, 1.636, 18.758], [3.995, 1.755, 16.731], [11.14, 4.034, 21.984], [4.166, 9.745, 16.825], [9.388, 2.741, 22.356], [11.164, 1.409, 16.918], [2.389, 1.371, 20.878], [7.623, 1.706, 16.823], [5.888, 7.993, 22.364], [4.14, 4.033, 21.981], [9.411, 6.872, 18.789], [5.891, 1.37, 20.878], [2.403, 6.946, 18.638], [2.328, 4.057, 18.122], [5.967, 9.356, 18.513], [4.138, 2.782, 20.395], [9.26, 0.504, 16.85], [5.84, 1.636, 18.692], [2.393, 5.181, 22.415], [4.139, 0.255, 20.592], [9.389, 6.626, 20.896], [2.389, 2.74, 22.349], [7.647, 6.909, 16.815], [2.329, 4.828, 16.122], [9.39, 10.437, 22.412], [11.14, 5.51, 20.603], [7.718, 8.316, 18.261], [11.138, 9.29, 21.991], [2.434, 0.328, 17.095], [4.704, 7.151, 16.567], [5.889, 2.739, 22.35], [11.132, 2.786, 20.397], [9.266, 5.54, 17.207], [5.89, 5.18, 22.414], [0.767, 8.163, 18.326], [11.13, 8.037, 20.409], [9.387, 7.994, 22.37], [2.319, 9.484, 18.581], [7.638, 2.784, 20.396], [7.574, 9.674, 16.61], [9.389, 1.374, 20.881], [7.603, 3.028, 18.337], [5.892, 6.622, 20.892], [7.641, 4.033, 21.984], [9.56, 9.382, 18.127], [5.686, 0.976, 15.054], [7.612, 4.397, 16.662], [5.897, 0.376, 17.057], [4.14, 9.289, 21.987], [7.641, 5.509, 20.6], [2.391, 10.436, 22.409], [11.088, 2.965, 18.273], [5.888, 10.436, 22.41], [2.387, 7.994, 22.362], [9.391, 5.182, 22.416], [5.935, 5.641, 17.177], [4.115, 3.096, 18.274], [7.64, 9.288, 21.99], [5.886, 4.173, 18.612], [2.39, 6.623, 20.892], [7.64, 0.256, 20.596], [4.137, 8.034, 20.407], [10.823, 4.347, 16.639], [1.355, 9.113, 16.263], [0.572, 2.285, 14.435], [7.116, 2.733, 14.66], [4.237, 1.371, 15.219], [2.949, 0.7, 14.641], [4.338, 4.466, 16.61], [4.372, 6.81, 14.438], [10.555, 7.066, 16.562], [1.884, 9.569, 12.778], [6.625, 6.522, 12.815], [8.324, 0.557, 13.299], [6.914, 8.81, 14.78], [4.877, 4.465, 12.117]]}, "run_times": ["melt and quench of 2 cells with the learned potential PET-MAD, 64 runs (157 atoms): 2,013 to 5,368 s each on 4 vCPUs (AMD EPYC, Intel Xeon).", "r²SCAN relaxation, 124 runs (157 atoms): 107 to 749 s each on 16 vCPUs (AMD EPYC, Intel Xeon).", "HSE06 single point, 4 runs (157 atoms): 592 to 692 s each on 16 vCPUs (AMD EPYC)."]}